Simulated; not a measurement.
{"formula": "NaRuO3", "space_group": "R-3", "property": "band gap", "method": {"name": "HSE06, without phonons or spin–orbit coupling", "program": "dft", "known_error": "In our one test on a magnet of a 4d or 5d metal HSE06's gap was about 2 eV wider than the measured one, and in 44 magnetic insulators of 3d metals it missed by 0.7 eV on average."}, "notes": ["Whether the gap is direct is judged in the zone of the magnetic cell, which is twice as large as the crystal's primitive cell and folds its bands.", "The remaining notes are on the crystal's structure and ground state.", "r²SCAN can choose the wrong magnetic order, or give one to a crystal that really has none."], "caution": "The crystal's structure or ground state is in some doubt; see the notes after the results.", "structure": {"cell": {"a": 5.243, "c": 15.451}, "sites": [["Na", "6c", 0, 0, 0.1393], ["Ru", "6c", 0, 0, 0.3376], ["O", "18f", 0.0077, 0.3874, 0.9313]], "relaxed_in": "r²SCAN", "starting_structure": "a calculated one from the Open Quantum Materials Database"}, "values": {"band_gap_eV": 2.28, "gap_type": "indirect", "least_direct_gap_eV": 2.34}, "ground_state": {"method": "r²SCAN", "program": "dft", "energy_above_hull_meV_per_atom": 0, "band_gap_eV": 0.99, "magnetic_order": "antiferromagnetic"}, "notes_on_the_results": {"notes": ["The remaining notes are on the crystal's structure and ground state.", "The ground state leaves out spin–orbit coupling, which is strong on Ru, and can change or remove the moments, and with them the order and any gap."]}, "run_times": {"this_property": ["HSE06 single point with band energies (20 atoms, 32 k-points, bands at 2 k-points, spin-polarised): 86 s on 16 vCPUs (Intel Xeon)."]}}